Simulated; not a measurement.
{"material": "P2₁/c MoO₂(010) on P6/mmm LaZn₅(0001)", "family": "joints between two conductors", "design": {"substrate": "LaZn5", "film": "MoO2", "fit": 1}, "method": "One abrupt interface between two stoichiometric slabs in vacuum, at 0 K, with the film strained to the substrate. Indices are on the axes of each space group's standard setting. Each crystal was relaxed beforehand in r²SCAN+rVV10 in VASP. The learned potential PET-MAD ranked its faces and endings, and with D3 chose the arrangement, and but for magnetic metals and some other magnets set the film's thinning and inner displacements and each slab's far face, which DFT holds as they are. r²SCAN+rVV10 in our DFT code (PAW, 480 eV, dipole correction) relaxed up to 6 Å on each side of the interface, and the same atoms of each slab alone, for up to three pairs of endings. The values are those of the pair with the highest work of separation less the cost of its two cuts, which is the potential's less what the bare slabs gain in DFT.", "check_against_measurements": {"summary": "The works were compared with published values for 30 pairs. The 6 pairs of solid elements, whose values rest on estimated surface energies, were 0.27 J/m² off (root mean square), but the 24 of a metal on a carbide, nitride or boride, mostly measured as liquid drops and then raised by 28% (the median by which the solid metals' calculated surface energies exceed their liquids' measured surface tensions), were 1.3 J/m² too high on average, and their differences hardly beat predicting none (1.15 against 1.26 J/m²). The work functions of 41 faces, nearly all of elements, were 0.31 eV off, and 0.11 eV too low on average. Works between other compounds, and the distance, are unchecked. About a fifth of the library was added after this comparison: most of its magnets, ordered alloys and semimetals, every crystal of over 24 atoms, and those with Pr, Nd or a noble gas.", "properties": {"work of separation": {"bar": "missed, with an error in a change of 1.18 J/m², against a bar of 0.45 and 1.44 for predicting no change", "least_change_taken_as_resolved": "1.45 J/m²"}, "contact potential": {"bar": "missed, with an error in a change of 0.41 eV, against a bar of 0.30 and 0.82 for predicting no change", "least_change_taken_as_resolved": "0.45 eV"}}}, "warnings": ["MoO₂ is taken to have no magnetic order, and so has no spin here, whether or not r²SCAN would give it a moment.", "Nothing tests how far the two crystals would react in time, or whether this interface could be grown. Other faces, endings or oxygen contents can give very different values."], "substrate": {"formula": "LaZn5", "space_group": "P6/mmm", "lattice_lengths_A": [5.41, 5.41, 4.183], "face": "(0001)", "cells_in_the_ending": 1, "outer_planes_before_relaxing": "Zn₃, LaZn₂ at 2.1 Å", "on_the_relaxed_bare_face": "each element's outermost atom lies at a depth of 0.0 Å for Zn and 2.1 Å for La", "bare_work_function_eV": 4.72}, "film": {"formula": "MoO2", "space_group": "P2_1/c", "lattice_lengths_A": [5.534, 4.865, 5.636], "face": "(010)", "cells_in_the_ending": 1, "outer_planes_before_relaxing": "O₂, Mo₂ at 1.1 Å, O₂ at 2.1 Å, O₂ at 2.5 Å", "on_the_relaxed_bare_face": "each element's outermost atom lies at a depth of 0.0 Å for O and 1.3 Å for Mo", "note": "The lattice lengths are the unstrained crystal's, and the bare levels the strained film's.", "bare_work_function_eV": 6.2}, "fit": "1 cell of MoO₂(010) on 1 of LaZn₅(0001), with [101] along [11-20], in 25.3 Å² and 48 atoms; the film is strained by −2.0% and −4.1% in the plane and +3.6% along its normal", "values": {"work_of_separation_J_per_m2": 1.93, "shortest_distance_across_A": 1.95, "contact_potential_eV": 1.49}, "standard_errors": {"work_of_separation_J_per_m2": 0.01, "contact_potential_eV": 0.47, "shortest_distance_across_A": 0.03}, "definitions": {"work_of_separation_J_per_m2": "The energy to part the interface into two relaxed slabs, with the film still strained.", "shortest_distance_across_A": "The shortest distance between an atom of the substrate and one of the film.", "contact_potential_eV": "The film's work function less the substrate's, on the bare faces that join.", "standard_errors": "Rough allowances for tied endings, a field in a slab, charge in r²SCAN's bands or a semimetal's gap on the k-mesh. They aren't statistical, and leave out the method's own error."}, "search": ["the learned potential PET-MAD, with D3's dispersion, relaxed 32 placings of 2 pairs of endings, and has a work of separation of 1.49 J/m² for this one", "LaZn₅ ends, before relaxing and in one cell of its face, in Zn₃, LaZn₂ at 2.1 Å", "MoO₂ ends, before relaxing and in one cell of its face, in O₂, Mo₂ at 1.1 Å, O₂ at 2.1 Å, O₂ at 2.5 Å"], "other_endings": ["in the same DFT with LaZn₅ ending in LaZn₂, Zn₃ at 2.1 Å, which ranks 0.04 J/m² behind: contact potential +2.42 eV and work of separation 1.91 J/m², with a bare work function of 3.79 eV for LaZn₅ and O–Zn nearest across (its joined cell's furthest atom, of Zn, moved 0.74 Å)", "another pair of endings ties with the first, in this ranking or in the potential's alone, so its values could have come first"], "bonding": "shortest distance across 1.95 Å (O–Zn, the film's atom first); contacts within 1.17 times their covalent radii and 0.7 Å of both atoms' shortest: O–Zn 11.8 per nm² at 1.95–2.03 Å, Mo–Zn 3.9 per nm² at 2.69 Å", "structure": {"cell_A": [[5.41, 0.0, 0.0], [-2.705, 4.685, 0.0], [0.0, 0.0, 38.4]], "symbols": "La Zn Zn Zn Zn Zn La Zn Zn Zn Zn Zn La Zn Zn Zn Zn Zn O O Mo Mo O O O O Mo Mo O O O O Mo Mo O O O O Mo Mo O O O O Mo Mo O O", "substrate_atoms": 18, "positions_from_the_learned_potential_A": [[0.0, 0.0, 7.24], [0.0, 3.12, 7.23], [2.71, 1.57, 7.23], [-1.35, 2.34, 9.32], [-0.01, 4.68, 9.32], [1.35, 2.34, 9.32], [-0.0, 0.0, 11.43], [0.0, 3.12, 11.42], [2.7, 1.56, 11.42], [-1.36, 2.35, 13.47], [0.0, 4.68, 13.51], [1.35, 2.34, 13.48], [-2.69, 4.67, 15.67], [-0.02, 2.98, 15.52], [2.72, 1.69, 15.51], [3.88, 2.48, 17.93], [2.7, 0.01, 17.24], [1.28, 2.53, 17.83], [-1.8, 4.12, 31.17], [0.95, 3.74, 30.92], [-0.5, 4.29, 29.79], [2.37, 4.21, 29.73], [3.68, 0.71, 28.95], [0.91, 0.81, 28.88], [-0.43, 3.09, 28.39], [2.34, 2.96, 28.33], [3.8, 1.9, 27.31], [0.82, 1.99, 27.25], [2.28, 0.91, 26.37], [-0.36, 0.78, 26.26], [-1.72, 3.14, 25.86], [0.92, 3.27, 25.78], [-0.54, 4.34, 24.81], [2.44, 4.2, 24.75], [3.69, 0.61, 23.84], [0.92, 0.74, 23.73], [-0.42, 3.08, 23.34], [2.33, 2.95, 23.25], [3.8, 1.87, 22.31], [0.82, 1.99, 22.25], [2.27, 0.93, 21.3], [-0.37, 0.8, 21.19], [-1.72, 3.15, 20.86], [0.95, 3.25, 20.69], [-0.52, 4.33, 19.83], [2.5, 4.23, 19.68], [3.7, 0.66, 18.83], [1.01, 0.66, 18.45]], "relaxed_positions_A": [[0.0, 0.0, 7.24], [0.0, 3.12, 7.23], [2.71, 1.57, 7.23], [-1.35, 2.34, 9.32], [-0.01, 4.68, 9.32], [1.35, 2.34, 9.32], [-0.0, 0.0, 11.43], [0.0, 3.12, 11.42], [2.7, 1.56, 11.42], [-1.33, 2.31, 13.51], [0.05, 4.66, 13.54], [1.42, 2.31, 13.51], [-2.6, 4.61, 15.7], [0.07, 2.95, 15.54], [2.82, 1.56, 15.64], [3.95, 2.62, 18.0], [2.89, -0.16, 17.44], [1.46, 2.48, 17.73], [-2.04, 4.34, 31.25], [0.71, 3.96, 31.01], [-0.74, 4.51, 29.88], [2.13, 4.43, 29.81], [3.44, 0.93, 29.04], [0.67, 1.03, 28.97], [-0.67, 3.31, 28.47], [2.1, 3.18, 28.41], [3.56, 2.12, 27.39], [0.58, 2.21, 27.33], [2.03, 1.13, 26.45], [-0.6, 1.0, 26.34], [-1.97, 3.36, 25.95], [0.68, 3.49, 25.86], [-0.78, 4.56, 24.9], [2.2, 4.42, 24.84], [3.45, 0.84, 23.93], [0.67, 0.98, 23.84], [-0.67, 3.32, 23.4], [2.09, 3.18, 23.31], [3.55, 2.08, 22.4], [0.56, 2.21, 22.32], [2.03, 1.1, 21.46], [-0.62, 0.94, 21.35], [-1.98, 3.3, 20.89], [0.66, 3.42, 20.73], [-0.82, 4.58, 19.94], [2.23, 4.45, 19.78], [3.44, 0.94, 19.01], [0.69, 1.0, 18.74]], "largest_force_eV_per_A": 0.027}, "run_times": ["structure search with the learned potential PET-MAD and D3 (48 atoms): 95 s on 16 vCPUs (AMD EPYC).", "r²SCAN+rVV10 relaxation of a slab in our DFT code, 5 runs (18 to 48 atoms): 21 to 256 s each on 16 vCPUs (AMD EPYC, Intel Xeon).", "r²SCAN+rVV10 single point of a slab in our DFT code, 5 runs (18 to 48 atoms): 35 to 131 s each on 16 vCPUs (Intel Xeon)."]}